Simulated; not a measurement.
{"property": "formation energy and charge levels of a defect in a 2D semiconductor or insulator", "host": "monolayer WSe₂ (2H) under 4% biaxial tension", "formula": "WSe2", "defect": "an adatom of Pt", "symbol": "Pt_ad", "series": ["Adatoms on monolayer WSe₂ under 4% biaxial tension, with what is put in changing", "Pt_ad in monolayer WSe₂, with the biaxial strain changing"], "method": "Plane-wave PAW DFT in our DFT code, on a free-standing monolayer that repeats only in its plane, with no symmetry and no vibrations. r²SCAN+rVV10 made 89 rough relaxations in a cell of 48 sites at one k-point, from different sites, remade bonds, random moves and net spins, and from the lowest neutral shapes among 120 relaxations in a learned potential. The search had no starts from the learned potential PET-MAD. In 3,051 other cases its starts gave a neutral form over 0.1 eV (4% of a typical gap) below the other first starts' in 1.0%, and such a form of another defect in 2.4%. That test covered only neutral states. r²SCAN+rVV10 relaxed the lowest few at each charge in the main cell of 108 sites at Γ, and HSE06, which has no dispersion here, relaxed the lowest few of those, and each charge's shape at the next. r²SCAN+rVV10 also tried HSE06's lowest. rev-vdW-DF2 relaxed only r²SCAN+rVV10's lowest, or failing that HSE06's. Each of these three functionals has its own lattice, which is strained and held. Forces were brought under 0.025 eV/Å. The charges from −2 to +2 were tried. The screened hybrid is a single point on HSE06's structure. It is r²SCAN with a share of exact exchange that follows the sheet's calculated screening, from 6% at short range to 100% at long range. Spin–orbit coupling is only in the values that name it, which are single points with any moment along the normal. Each listed charge's lowest state in the main cell was tested by our DFT code's search for lower electronic states. A charged cell is corrected to a lone defect by our own form of the dielectric-slab correction (after Komsa and others, Phys. Rev. X 4, 031044), with r²SCAN+rVV10's static polarisabilities and the far atoms' potentials.", "lab_check_and_known_error": "This kind missed its lab check for levels, sites and ionisation energies, and passed it for the type of doping. The levels were measured by tunnelling in Mo and W dichalcogenides on substrates, while these sheets are free, and are themselves uncertain by 0.1 to 0.35 eV. With spin–orbit shifts added, HSE06's one-electron levels missed 21 measured depths by 0.30 eV on average (14% of the gap, against a mark of 10%), mostly by being shallower, and ordered 87% of clearly different pairs rightly. Its charge transition levels missed 12 by 0.29 eV (15%), the screened hybrid's by 0.27 (14%), and both ordered only 55% rightly. HSE06 had the measured type of doping in 24 of 26 cases, and the site, shape or spin in 10 of 14, some of them measured on thicker crystals, and two hosts' ionisation energies missed by 3% on average. Before doubtful measurements were set aside those were 25 of 29, 10 of 15 and, for three hosts, 6%. No formation energy was checked against a measurement. In r²SCAN+rVV10, and mostly in Mo and W dichalcogenides, a cell about twice as large moved formation energies and levels by 0.02 eV on average (under 1% of the mean energy or gap), though a shallow carrier's can move by 0.2. In that functional VASP repeated 49 formation energies to 0.02 eV on average (0.7% of their mean size), and 99 levels to under 0.01 eV (0.3% of the gap). In 59 cases from across this kind, a search with three times the starts found an HSE06 state that was over 0.1 eV lower (4% of a typical gap) at 10 of 195 charges, by up to 0.85 eV, though at none in a Mo or W dichalcogenide.", "definitions": "A defect counts as named while its guests stay near their sites and no other atom leaves its own by most of a bond. Other defects of the same atoms, such as swaps, weren't searched in full. Charge transition levels are thermodynamic, between the lowest shapes and spins found at each charge, and include the weakly screened energy of charging a sheet in vacuum. Of the band gaps, only the screened hybrid's and G₀W₀'s have that energy too, so a level just beyond another method's edge (a negative depth) can be inside a free sheet's gap. The screened hybrid's depths can be a few tenths of an eV too large, as its gap is mostly wider than G₀W₀'s and lacks spin–orbit coupling. A substrate or a dielectric would narrow the gap, and make donors and acceptors shallower. A carrier spreads over the cell if its mean weight on the outer half of the atoms is over 60% of that on all. A charge that is only such a carrier isn't counted, and a method that doesn't hold a charge has no value for its levels. A defect that is positive at mid-gap acts as a donor, and one that is negative as an acceptor, while a neutral one may still be a deep trap. There two charges are given where a level lies within 0.1 eV, and a neutral defect's spread carrier counts as given up. The screening length is 2π times the in-plane polarisability. One-electron levels are Kohn–Sham eigenvalues above that method's valence band, aligned by the far atoms with no charge correction. They're among the ten bands on either side of the last filled one, less those that spread over the cell. Without spin or spin–orbit coupling each holds two electrons. HSE06's solid reservoirs have r²SCAN+rVV10's cells, which are scaled to its own minimum unless they hold layers, chains or molecules. In a limit that is rich in one of the host's elements, the monolayer sets the other's, and no further compound is considered. A method in which the monolayer is unstable against its elements has no such limits. Heights count from the bent sheet, and nearest atoms are in Å from the defect's middle, with z along the normal. Moments are Hirshfeld's. A small v is a vacancy.", "notes": ["HSE06 suits metals poorly, so its formation energies that rest on metallic Pt are less sure, though the levels don't rest on that. In HSE06, r²SCAN+rVV10 and rev-vdW-DF2 that metal has a cohesion of about 4.9, 6.1 and 5.9 eV an atom.", "In r²SCAN+rVV10 neutral Pt_ad is metastable, since the same atoms are lower as another defect, which is described at the end. No barrier between them was calculated, and no other neutral value is of that form.", "In HSE06 the level to the charge +2 lies well inside the valence band, and isn't listed.", "At the charge -1, r²SCAN+rVV10 didn't hold a further electron at the defect.", "At the charge -2, r²SCAN+rVV10 didn't hold a further electron at the defect."], "host_values": {"lattice_constants_Å": {"HSE06": [3.419], "r²SCAN+rVV10": [3.431], "rev-vdW-DF2": [3.437]}, "bonds_in_HSE06_Å": {"W–Se": [2.55]}, "band_gap_eV": {"HSE06": 1.49, "screened hybrid": 1.95, "r²SCAN+rVV10": 1.12, "rev-vdW-DF2": 1.09, "r²SCAN+rVV10 with spin–orbit coupling": 0.96}, "valence_band_from_the_vacuum_eV": {"HSE06": -5.59, "screened hybrid": -5.85, "r²SCAN+rVV10": -5.4, "rev-vdW-DF2": -5.42, "r²SCAN+rVV10 with spin–orbit coupling": -5.26}, "static_screening_length_in_r²SCAN+rVV10_Å": 47.7, "formation_energy_eV_per_formula_unit": {"HSE06": -1.8, "r²SCAN+rVV10": -1.48, "rev-vdW-DF2": -1.35}}, "formation_energy_when_neutral_eV": {"caution": "Some of these results are doubtful; see the notes after them.", "from fcc Pt": {"HSE06": 2.57, "r²SCAN+rVV10": 3.06, "rev-vdW-DF2": 2.87}, "notes_on_the_results": {"caution": ["At the charge 0 the same atoms were 0.2 eV lower as another defect, in r²SCAN+rVV10, which isn't counted."]}}, "energy_released_as_the_free_neutral_atom_joins_the_sheet_eV": {"HSE06": 2.28, "r²SCAN+rVV10": 3.04, "rev-vdW-DF2": 3.03}, "charge_with_the_Fermi_level_at_mid_gap": {"HSE06": "0", "screened hybrid": "0", "r²SCAN+rVV10": "0", "rev-vdW-DF2": "0"}, "charges_stable_within_the_gap": {"HSE06": [0], "screened hybrid": [1, 0]}, "charge_transition_levels": [{"transition": "(+1/0)", "caution": "Some of these results are doubtful; see the notes after them.", "from_the_vacuum_eV": {"HSE06": -5.69, "screened hybrid": -5.7, "r²SCAN+rVV10": -5.62, "rev-vdW-DF2": -5.66, "r²SCAN+rVV10 with spin–orbit coupling": -5.56}, "above_the_valence_band_eV": {"HSE06": -0.1, "screened hybrid": 0.15, "r²SCAN+rVV10": -0.21, "rev-vdW-DF2": -0.24, "r²SCAN+rVV10 with spin–orbit coupling": -0.3}, "below_the_conduction_band_eV": {"HSE06": 1.59, "screened hybrid": 1.81, "r²SCAN+rVV10": 1.33, "rev-vdW-DF2": 1.33, "r²SCAN+rVV10 with spin–orbit coupling": 1.26}, "notes_on_the_results": {"caution": ["At the charge 0 the same atoms were 0.2 eV lower as another defect, in r²SCAN+rVV10, which isn't counted."]}}], "agreement_of_the_methods": "HSE06, r²SCAN+rVV10 and rev-vdW-DF2 agree on the sign of the formation energy from the elements, and span 0.49 eV, or 16% of the largest. HSE06, screened hybrid, r²SCAN+rVV10 and rev-vdW-DF2 agree on its charge at mid-gap. From the vacuum, the 4 functionals' (+1/0) levels span 0.08 eV, or 5% of HSE06's gap.", "states": [{"charge": 1, "method": "HSE06", "net_spin_μB": 1, "structure": "One Pt lies 1.18 Å beyond the sheet's outer plane of atoms, in line with a site of W along the normal, with 3 Se at 2.44 Å and 1 W at 2.70 Å.", "largest_moments_μB": ["Pt 0.17", "W 0.10", "W 0.10", "W 0.09", "W 0.09", "W 0.09", "W 0.09"], "Bader_charges_e": ["Pt -0.12"], "one_electron_levels_in_the_gap_eV": {"HSE06": ["0.35: down, empty, 53% on W, 33% on Se, 14% on Pt"], "r²SCAN+rVV10 with spin–orbit coupling": ["0.02: empty"]}, "charge_correction_eV": 0.72, "nearest_atoms": ["Pt 0.00 0.00 2.87", "Se 0.00 2.15 1.70", "Se 1.86 -1.07 1.71", "Se -1.86 -1.07 1.70", "W 0.00 0.00 0.17"]}, {"charge": 0, "method": "HSE06", "net_spin_μB": 0, "structure": "One Pt lies 1.16 Å beyond the sheet's outer plane of atoms, in line with a site of W along the normal, with 3 Se at 2.43 Å and 1 W at 2.70 Å.", "Bader_charges_e": ["Pt -0.20"], "one_electron_levels_in_the_gap_eV": {"HSE06": ["0.11: filled, 57% on W, 34% on Se, 9% on Pt"], "r²SCAN+rVV10 with spin–orbit coupling": []}, "nearest_atoms": ["Pt 0.00 0.00 2.85", "Se 0.00 2.16 1.73", "Se -1.87 -1.08 1.73", "Se 1.87 -1.08 1.73", "W 0.00 0.00 0.15"]}], "lowest_neutral_shapes_of_the_search": [{"method": "r²SCAN+rVV10, roughly, in the small cell", "above_the_lowest_eV": 0.0, "net_spin_μB": 0, "structure": "One Pt lies 1.12 Å beyond the sheet's outer plane of atoms, in line with a site of W along the normal, with 3 Se at 2.42 Å and 1 W at 2.68 Å."}, {"method": "r²SCAN+rVV10, roughly, in the small cell", "above_the_lowest_eV": 0.74, "net_spin_μB": 0, "structure": "One Pt lies 2.11 Å beyond the sheet's outer plane of atoms, in line with a site of Se along the normal, with 1 Se at 2.19 Å."}, {"method": "r²SCAN+rVV10, roughly, in the small cell", "above_the_lowest_eV": 0.8, "net_spin_μB": 0, "structure": "One Pt lies 1.47 Å beyond the sheet's outer plane of atoms, in a hollow, with 3 Se at 2.45 and 2.47 (×2) Å."}], "the_same_neutral_atoms_as_another_defect": {"lower_by_eV": {"HSE06": -0.11, "r²SCAN+rVV10": 0.21}, "method": "HSE06", "net_spin_μB": 0, "structure": "One Pt lies 1.18 Å from the sheet's middle plane, in a hollow, with 3 W at 2.35, 2.59 and 2.67 Å and 3 Se at 2.40, 2.44 and 2.58 Å. Of the host's atoms, these have drawn apart: Se–W from 2.55 to 3.60 Å. The sheet bends by 0.2 Å across the cell."}, "run_times": ["r²SCAN+rVV10 single point in our DFT code (48 atoms): 34 s on 4 vCPUs (Intel Xeon).", "r²SCAN+rVV10 rough relaxations of the search, up to eight in turn, in our DFT code, 17 runs (49 atoms): 103 to 2,557 s each on 4 vCPUs (AMD EPYC 9755).", "relaxations with a learned potential, and not DFT (49 atoms): 3 s on one shared H100.", "r²SCAN+rVV10 single point in our DFT code, 5 runs (108 to 109 atoms): 101 to 261 s each on 16 vCPUs (AMD EPYC 9755, Intel Xeon).", "r²SCAN+rVV10 relaxation in our DFT code, 10 runs (109 atoms): 178 to 730 s each on 16 vCPUs (AMD EPYC 9755, Intel Xeon 6975P-C, Intel Xeon Platinum 8488C).", "HSE06 single point in our DFT code (108 atoms): 291 s on 16 vCPUs (AMD EPYC 9755).", "HSE06 relaxation in our DFT code, 4 runs (109 atoms): 15 to 25 s each on one H100.", "r²SCAN+rVV10 search for a lower electronic state in our DFT code, 4 runs (109 atoms): 999 to 1,359 s each on 16 vCPUs (AMD EPYC 9755, Intel Xeon 6975P-C).", "HSE06 search for a lower electronic state in our DFT code, 4 runs (109 atoms): 49 to 116 s each on one H100.", "screened hybrid single point in our DFT code (108 atoms): 39 s on one H100.", "screened hybrid single point with a search for a lower electronic state in our DFT code, 3 runs (109 atoms): 67 to 168 s each on one H100.", "rev-vdW-DF2 single point in our DFT code (108 atoms): 64 s on 16 vCPUs (Intel Xeon).", "rev-vdW-DF2 relaxation with a search for a lower electronic state in our DFT code, 3 runs (109 atoms): 127 to 472 s each on 16 vCPUs (AMD EPYC 9755).", "r²SCAN+rVV10 spin–orbit single point in our DFT code (108 atoms): 14 s on one H100.", "r²SCAN+rVV10 spin–orbit single point with a search for a lower electronic state in our DFT code, 3 runs (109 atoms): 27 to 62 s each on one H100."]}